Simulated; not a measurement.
{"formula": "SrIrIn4", "space_group": "Pmma", "property": "Seebeck coefficient against doping and temperature", "of": {"carriers": "holes"}, "method": {"name": "Boltzmann equation at a constant relaxation time, on HSE06's bands with spin–orbit coupling, as our own script fitted them to its levels and r²SCAN's", "program": "The DFT code and BoltzTraP2 26.3.1", "known_error": "In our tests on five undoped semimetals at 300 K, it had the wrong sign in two, and missed the measured coefficients by 8 to 79 μV/K, while it gave another, Fe₂VAl, a false gap of about 1 eV. In later tests with the DFT code on ScAs and WSi₂, whose bands overlap by over 1 eV, it had the right signs, and missed their small coefficients by up to 7 μV/K. Our only test on a doped crystal whose bands overlap by over 0.1 eV in r²SCAN was Cu₃SbSe₄, which is really a semiconductor, and there it missed measured coefficients by up to 370 μV/K."}, "notes": ["Each mass is that of one parabolic band with as many holes and the same conductivity or Seebeck coefficient. Those are of the holes alone, and count the undoped crystal's own among them. The Seebeck mass is null where no such band was found.", "The values without an axis are for grains of all orientations side by side.", "While one sign of carrier conducts, the coefficient depends on how the relaxation time changes with energy, and not on its length. The second set of values has scattering in proportion to the density of states, which in doped crystals missed measurements by more, nearly always falling short, and sometimes had the wrong sign. Among undoped semimetals it had the measured sign in CoSi, NbP, NbAs, TaAs and ScAs, but on r²SCAN's bands not in Fe₂VAl.", "Doping only moves the Fermi level in the static crystal's bands, which is crude at 10²¹ per cm³. Phonon drag and polarons are left out, and whether the crystal can be so doped or so heated isn't calculated."], "caution": "Some of these results are doubtful; see the notes after them.", "structure": {"cell": {"a": 8.693, "b": 4.346, "c": 7.695}, "sites": [["Sr", "2e", 0.25, 0, 0.3948], ["Ir", "2e", 0.25, 0, 0.8107], ["In", "2a", 0, 0, 0], ["In", "2f", 0.25, 0.5, 0.0589], ["In", "4j", 0.067, 0.5, 0.6918]], "relaxed_in": "r²SCAN", "starting_structure": "a calculated one from the Materials Project"}, "values": {"net_doping_per_cm3": [1e+18, 1e+19, 1e+20, 1e+21], "seebeck_coefficient_microvolt_per_K": {"300 K": [1, 1, 1, 1], "600 K": [3, 3, 3, 3], "900 K": [6, 6, 5, 5]}, "seebeck_coefficient_with_scattering_by_density_of_states_microvolt_per_K": {"300 K": [-12, -12, -13, -17], "600 K": [-23, -23, -24, -28], "900 K": [-31, -31, -31, -35]}, "seebeck_coefficient_by_axis_microvolt_per_K": {"a": {"300 K": [6, 6, 6, 14], "600 K": [16, 16, 17, 23], "900 K": [22, 22, 23, 27]}, "b": {"300 K": [0, 0, 0, -2], "600 K": [0, 0, 0, -1], "900 K": [2, 2, 2, 0]}, "c": {"300 K": [-1, -1, -1, -5], "600 K": [-1, -1, -2, -8], "900 K": [-2, -2, -2, -8]}}, "conductivity_over_relaxation_time_1e18_per_ohm_m_s": {"300 K": [230, 230, 230, 230], "600 K": [230, 230, 230, 230], "900 K": [230, 230, 230, 230]}, "conductivity_over_relaxation_time_by_axis_1e18_per_ohm_m_s": {"a": {"300 K": [150, 150, 150, 170], "600 K": [150, 150, 150, 170], "900 K": [150, 150, 150, 170]}, "b": {"300 K": [350, 350, 350, 350], "600 K": [350, 350, 350, 350], "900 K": [350, 350, 350, 350]}, "c": {"300 K": [190, 190, 190, 180], "600 K": [190, 190, 190, 180], "900 K": [180, 180, 180, 180]}}, "undoped_seebeck_coefficient_microvolt_per_K": {"300 K": 1, "600 K": 3, "900 K": 6}, "undoped_seebeck_coefficient_with_scattering_by_density_of_states_microvolt_per_K": {"300 K": -12, "600 K": -23, "900 K": -31}, "undoped_seebeck_coefficient_by_axis_microvolt_per_K": {"a": {"300 K": 6, "600 K": 16, "900 K": 22}, "b": {"300 K": 0, "600 K": 0, "900 K": 2}, "c": {"300 K": -1, "600 K": -1, "900 K": -2}}, "undoped_conductivity_over_relaxation_time_1e18_per_ohm_m_s": {"300 K": 230, "600 K": 230, "900 K": 230}, "undoped_conductivity_over_relaxation_time_by_axis_1e18_per_ohm_m_s": {"a": {"300 K": 150, "600 K": 150, "900 K": 150}, "b": {"300 K": 350, "600 K": 350, "900 K": 350}, "c": {"300 K": 190, "600 K": 190, "900 K": 180}}, "undoped_carriers_of_each_sign_per_cm3": {"300 K": 3.1e+21, "600 K": 3.2e+21, "900 K": 3.2e+21}, "fermi_level_below_the_valence_band_top_eV": {"300 K": [1.54, 1.54, 1.55, 1.64], "600 K": [1.53, 1.53, 1.54, 1.63], "900 K": [1.52, 1.52, 1.53, 1.62]}, "conductivity_mass_in_electron_masses": {"300 K": [0.68, 0.68, 0.69, 0.77], "600 K": [0.68, 0.68, 0.69, 0.77], "900 K": [0.68, 0.69, 0.69, 0.77]}, "seebeck_mass_in_electron_masses": {"300 K": [null, null, null, 0.49], "600 K": [0.32, 0.32, 0.33, 0.48], "900 K": [0.34, 0.34, 0.35, 0.45]}, "highest_power_factor_over_relaxation_time_1e10_W_per_m_K2_s": {"300 K": 0.039, "600 K": 0.26, "900 K": 0.71}, "doping_at_that_power_factor_per_cm3": {"300 K": 7e+20, "600 K": 1e+17, "900 K": 1e+17}, "seebeck_coefficient_at_that_power_factor_microvolt_per_K": {"300 K": 1, "600 K": 3, "900 K": 6}, "overlap_of_these_bands_eV": 2.63}, "ground_state": {"method": "r²SCAN", "program": "dft", "energy_above_hull_meV_per_atom": 0, "magnetic_order": "none"}, "notes_on_the_results": {"notes": ["The bands are r²SCAN's, corrected by a fit to HSE06's own levels at 51 k-points. Near the edges the fit misses a point that is left out of it by about 18 meV, on average.", "The bands have an overlap of 2.63 eV, against an overlap of 2.40 eV in r²SCAN with spin–orbit coupling. A narrow gap or an overlap can change much with the method, and these results with it. HSE06 was made self-consistent on a thin k-mesh, which can widen a narrow gap by about 0.05 eV.", "Within 0.3 eV of their top, the valence bands have maxima at Γ (one valley). Near the valence band's top the fit misses one of HSE06's own levels by 32 meV, so a valley there may be only the fit's, and the holes' masses and coefficients may be well off.", "BoltzTraP2 interpolated the bands from 712 k-points that symmetry leaves distinct, and misses further points in and around the overlap by about 6 meV.", "If the real crystal has a gap, even HSE06 may leave it too narrow or closed, since the structure was relaxed without one, which can move the bonds that set it.", "The undoped crystal's own electrons and holes change the coefficient by 10 μV/K or more up to 10²¹ per cm³ at 300 K, up to 10²¹ at 600 K and up to 10²¹ at 900 K, and the second set's often at heavier doping and lower temperature too. Those values hang on the overlap, and on giving electrons and holes the same relaxation time.", "The undoped values hang on the overlap, and the coefficient above all on the assumption that electrons and holes have the same relaxation time. At 300, 600 and 900 K the two sets disagree even in its sign, so the bands alone don't settle it.", "The highest power factor is sought among the dopings of 10¹⁷ to 10²¹ per cm³ that give the coefficient the carriers' own sign, and leave the Fermi level within 0.5 eV of the overlap. At 600 and 900 K it is still rising at one of those limits. At 300, 600 and 900 K its coefficient is under 100 μV/K in size, so the carriers' own conduction of heat would leave a poor thermoelectric."]}, "run_times": {"this_property": ["r²SCAN+SOC single point with band energies, 13 runs (12 atoms, 168 k-points): from 33 s (bands at 9 k-points) to 77 s (bands at 86 k-points) on 16 vCPUs (AMD EPYC), summing to 12 min.", "Gaussian-process model of a hybrid's correction to the bands, 4 runs: 1 to 2 s each on 4 vCPUs (AMD EPYC), summing to 7 s.", "HSE06+SOC single point with band energies, 4 runs (12 atoms, 16 k-points, light settings): from 9.9 min (bands at 9 k-points) to 14 min (bands at 12 k-points) on 32 vCPUs (AMD EPYC), summing to 47 min.", "BoltzTraP2, band interpolation and Boltzmann transport (12 atoms, 18 bands, 712 irreducible k-points): 14 s on 4 vCPUs (AMD EPYC).", "BoltzTraP2, band interpolation and search for valleys (12 atoms, 18 bands, 712 irreducible k-points): 10 s on 4 vCPUs (AMD EPYC).", "Together these used 28 vCPU-hours."]}}